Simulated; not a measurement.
{"formula": "PbHgPuBr6", "space_group": "P312", "property": "relaxed structure and formation energy", "method": {"name": "r²SCAN+rVV10", "program": "dft", "known_error": "On compounds of Pa to Cm in our tests, with or without rVV10, it missed over 50 measured formation enthalpies by 0.07 to 0.08 eV per atom and 147 volumes by 2.2% on average."}, "notes": ["The values with spin–orbit coupling rest on a further run, with no atom moved and the spins started along c. All the others leave it out. With Pa to Cm we haven't tested the coupling's effect on the formation energy against measurement, and it can differ much between functionals and between programs.", "The hull is built from a list of measured and predicted phases of these elements, in the same method. Most of those were relaxed by a learned potential and then loosely by DFT, which in a few left the potential's cell as it was.", "In our tests the cohesive energies of Th to Cm missed by up to 1 eV per atom.", "Without spin–orbit coupling, which lowers free atoms of Tl, Pb, Bi and Po, the cohesive energy is too high.", "The density takes Pu's mass number as 244.", "Our list of phases has no other structure of this formula, so none was compared.", "A partly filled 5f shell has several states in r²SCAN, and a calculation can end in one that is up to 0.1 eV per atom above the lowest, with another gap and another ranking of the magnetic orders.", "The moments on plutonium are the spins alone, without the orbital moment, which opposes the spin and is usually as large or larger. The real moments on plutonium, and their order, may be quite different, or they may vanish. With five 5f electrons plutonium's real moment is about 1 μB at most, and with six it is zero, so a larger spin here doesn't mean a larger real moment.", "Plutonium has no stable isotope, so this crystal is radioactive.", "Its gap is called direct or indirect in the zone of the magnetic cell, which is twice as large as the crystal's primitive cell and folds its bands. r²SCAN puts the filled 5f levels of plutonium too high and the empty ones too low, so the real gap may be much wider than r²SCAN's, as it was by 1.5 to 2 eV in our tests of three dioxides.", "Its two gaps alone don't show whether spin–orbit coupling has inverted the bands.", "With spin–orbit coupling a gap in r²SCAN+rVV10 is usually too narrow, unless the bands are inverted, so it needn't be nearer the real one than the gap without.", "r²SCAN+rVV10 can choose the wrong magnetic order, or give one to a crystal that really has none."], "caution": "Some of these results are doubtful; see the notes after them.", "structure": {"cell": {"a": 7.489, "c": 6.529}, "sites": [["Pb", "1a", 0, 0, 0], ["Hg", "1d", "1/3", "2/3", 0.5], ["Pu", "1e", "2/3", "1/3", 0], ["Br", "6l", 0.348, 0.0246, 0.7471]], "relaxed_in": "r²SCAN+rVV10", "before_relaxation": {"source": "a calculated one from the Alexandria database", "space_group": "P312", "cell": {"a": 7.602, "c": 7.963}, "sites": [["Pb", "1a", 0, 0, 0], ["Hg", "1d", "1/3", "2/3", 0.5], ["Pu", "1e", "2/3", "1/3", 0], ["Br", "6l", 0.3598, 0.0424, 0.7972]]}}, "values": {"formation_energy_eV_per_atom": -1.178, "energy_above_hull_meV_per_atom": 144, "cohesive_energy_eV_per_atom": 3.0, "band_gap_eV": 0.24, "gap_is_direct": false, "least_direct_gap_eV": 0.4, "density_g_per_cm3": 5.92, "volume_Å3_per_atom": 35.23, "magnetic_order": "antiferromagnetic", "kind_of_order_is_decided_in_this_method": false, "net_moment_μB_per_formula_unit": 0.0, "formation_energy_with_spin_orbit_eV_per_atom": -1.129, "band_gap_with_spin_orbit_eV": 0.07, "dimensions_of_bonding": 3, "is_polar": false, "nearest_neighbours_Å": {"Pu–Br": 2.87, "Pb–Br": 3.01, "Hg–Br": 3.08}, "neighbours": {"Pb": "6 Br at 3.01 Å [PbBr₆ octahedron, angles 83 to 93°]", "Hg": "6 Br at 3.08 Å [HgBr₆ octahedron, angles 82 to 95°]", "Pu": "6 Br at 2.87 Å [PuBr₆ octahedron]", "Br": "1 Pu at 2.87 Å, 1 Pb at 3.01 Å and 1 Hg at 3.08 Å"}, "lowest_mixture_of_other_formulas": [{"formula": "PuBr3", "space_group": "C2/m", "share_of_atoms": 0.444, "formation_energy_eV_per_atom": -1.936, "structure_is_from": "the Materials Project"}, {"formula": "PbBr2", "space_group": "Pnma", "share_of_atoms": 0.333, "formation_energy_eV_per_atom": -1.055, "structure_is_from": "the Materials Project"}, {"formula": "HgBr", "space_group": "I4/mmm", "share_of_atoms": 0.222, "formation_energy_eV_per_atom": -0.492, "structure_is_from": "the Materials Project"}], "energy_above_that_mixture_meV_per_atom": 144}, "notes_on_the_results": {"notes": ["DFT reaches this structure both by itself and after a learned potential has taken the relaxation's first steps. No distortion of lower symmetry was looked for, except any that an order of spins or orbitals brings, so the crystal may be unstable against one.", "The crystal's relaxation moved far from the starting structure.", "Through its 6 Br, Pb shares edges with 3 Pu, and corners with 6 Hg. Through its 6 Br, Hg shares corners with 6 Pb and 6 Pu. Through its 6 Br, Pu shares edges with 3 Pb, and corners with 6 Hg.", "The formation energy is relative to fcc Pb, solid Hg, distorted δ-Pu (not its usual form, antiferromagnetic in r²SCAN+rVV10, unlike the real metal) and solid Br₂.", "The magnetic order is undecided, since the states that were compared may fill their orbitals differently.", "In its magnetic order, a distortion strains the crystal by up to 0.8% and shifts atoms by up to 0.05 Å, which is averaged out in the structure that is given."]}, "run_times": {"relaxation_and_ground_state": ["The learned potential PET-OMat, first guess at the structure, which DFT may not use (9 atoms): 16 s on 4 vCPUs (AMD EPYC).", "r²SCAN+rVV10 single point, 7 runs (9 atoms, spin-polarised): from 70 s (4×4×4 k-mesh, light settings) to 2.2 min (3×3×3 k-mesh) on 4 vCPUs (Intel Xeon), summing to 11 min.", "r²SCAN+rVV10 single point, 9 runs (spin-polarised, light settings): from 22 s (18 atoms, 32 k-points) to 5.8 min (18 atoms, 48 k-points) on 16 vCPUs, summing to 16 min.", "r²SCAN+rVV10 relaxation, 11 runs (spin-polarised): from 47 s (9 atoms, 4×4×4 k-mesh, 2 steps) to 31 min (18 atoms, 144 k-points, 2 steps) on 16 vCPUs, summing to 1.7 h.", "r²SCAN+rVV10 single point with band energies, 5 runs (18 atoms, spin-polarised): from 72 s (24 k-points, bands at 14 k-points) to 6.0 min (64 k-points, bands at 95 k-points) on 16 vCPUs, summing to 12 min.", "r²SCAN+rVV10+SOC single point with band energies, 2 runs (18 atoms, 24 k-points): 31 min (bands at 14 k-points) and 36 min (with a search for the band edges over many further k-points) on 16 vCPUs.", "Together these used 53 vCPU-hours."]}}